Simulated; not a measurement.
{"formula": "MgAgAu4", "space_group": "C2/m", "property": "electric field gradients and quadrupole couplings", "method": {"name": "r²SCAN", "program": "dft", "known_error": "These runs use's own PAW data, which differ from the ground state's."}, "notes": ["The gradients are for atoms at rest. Vzz is the tensor's principal value of largest size. A coupling is the size of eQVzz/h, for the isotope's tabulated quadrupole moment Q (Stone, IAEA, INDC(NDS)-0833, 2021). A site's number counts its element's sites in the structure's order.", "Spin–orbit coupling is left out, which can move the gradients at and beside Au. In our tests it moved some heavy elements' by next to nothing, and Bi's in Bi₂Se₃ by over half."], "caution": "Some of these results are doubtful; see the notes after them.", "structure": {"cell": {"a": 5.008, "b": 8.787, "c": 5.016, "beta": 108.99}, "sites": [["Mg", "2a", 0, 0, 0], ["Ag", "2d", 0, 0.5, 0.5], ["Au", "4g", 0, 0.3342, 0], ["Au", "4h", 0, 0.1631, 0.5]], "relaxed_in": "r²SCAN", "starting_structure": "a calculated one from the Alexandria database"}, "values": {"sites": {"Mg": {"Vzz_1e21_V_per_m2": 0.44, "asymmetry": 0.61, "isotope": "25Mg", "quadrupole_coupling_size_MHz": 2.13, "highest_NQR_line_MHz": 0.601}, "Ag": {"Vzz_1e21_V_per_m2": 5.79, "asymmetry": 0.43}, "Au1": {"Vzz_1e21_V_per_m2": -5.65, "asymmetry": 0.12, "Vzz_axis": "at 46° to its shortest bond (to Ag)", "isotope": "197Au", "quadrupole_coupling_size_MHz": 74.7, "highest_NQR_line_MHz": 37.4}, "Au2": {"Vzz_1e21_V_per_m2": 6.36, "asymmetry": 0.22, "Vzz_axis": "at 90° to its shortest bond (to Au)", "isotope": "197Au", "quadrupole_coupling_size_MHz": 84.2, "highest_NQR_line_MHz": 42.4}}}, "ground_state": {"method": "r²SCAN", "program": "dft", "energy_above_hull_meV_per_atom": 35, "magnetic_order": "none"}, "notes_on_the_results": {"notes": ["At Au1, a coarser mesh of k-points changes the gradient by 5%.", "By Löwdin's projections in the DFT code, Au1's d orbitals hold 9.80 electrons, and dxy + dx²−y² − (dxz + dyz)/2 − dz² is +0.01, with z along the axis of Vzz; Au2's d orbitals hold 9.79 electrons, and dxy + dx²−y² − (dxz + dyz)/2 − dz² is −0.01, with z along the axis of Vzz. These counts move charge from anions to cations, so they compare only between sites with like neighbours, and to about 0.03 electron. A positive imbalance makes Vzz more positive, but uneven p orbitals, which aren't counted, often outweigh it.", "The gradient at Au1 and Au2 is less sure than the known error says. Those of linear gold(I) were 11 to 38% too small, and those of square-planar gold(III) up to 1.9 mm/s off, most of all where the measured one is near zero.", "At Mg and Ag, a coarser mesh of k-points may change the gradient by up to a quarter, or by 0.04 × 10²¹ V/m² where it is small."]}, "run_times": {"this_property": ["r²SCAN single point with electric field gradients (6 atoms, 16×16×16 k-mesh): 32 s on 16 vCPUs (Intel Xeon).", "r²SCAN single point with electric field gradients on a coarser k-mesh as a check (6 atoms, 2,028 k-points): 54 s on 4 vCPUs (Intel Xeon).", "r²SCAN single point (6 atoms, 864 k-points): 51 s on 4 vCPUs (Intel Xeon).", "Together these used 16 vCPU-minutes."]}}